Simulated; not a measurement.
{"formula": "NiNb2O6", "space_group": "Pbcn", "property": "the gap and the moments in a hybrid functional", "method": {"name": "a hybrid functional, starting from the crystal as relaxed in r²SCAN+U (U = 2.4 eV on Ni)", "program": "dft", "settings": {"hybrid": "r2SCANh"}, "run_in": "r²SCANh", "as_run": ["The DFT code calculated the crystal as relaxed in r²SCAN+U, with no atom moved and in its magnetic order, in r²SCANh, which has 10% exact exchange at every range, with the rest of exchange and correlation from r²SCAN."], "in_general": "Bands and any moments are made self-consistent in the hybrid from the ground state's magnetic order, with atoms held and without spin–orbit coupling. The less a crystal screens, the more exact exchange it needs. In our tests against 125 nonmagnetic solids' measured gaps, HSE06 was mostly nearer where PBE0 gave under 5 eV, which averaged 0.5 too wide. PBE0 was nearer above. Beyond 6.5 eV both fell short. The DFT code gives the levels and the moments, and our own scripts find the band edges among them."}, "notes": ["The DFT code calculated the crystal as relaxed in r²SCAN+U, with no atom moved and in its magnetic order, in r²SCANh, which has 10% exact exchange at every range, with the rest of exchange and correlation from r²SCAN."], "structure": {"cell": {"a": 14.085, "b": 5.701, "c": 5.021}, "sites": [["Ni", "4c", 0, 0.1546, 0.25], ["Nb", "8d", 0.1589, 0.3173, 0.7456], ["O", "8d", 0.0787, 0.1155, 0.9109], ["O", "8d", 0.0945, 0.3929, 0.4214], ["O", "8d", 0.2442, 0.3763, 0.0751]], "relaxed_in": "r²SCAN+U (U = 2.4 eV on Ni)", "starting_structure": "a measured one from the Crystallography Open Database"}, "values": {"band_gap_by_r²SCANh_in_eV": 3.76}, "notes_on_the_results": {"notes": ["Band gap (r²SCANh): 3.76 eV, from the top of the valence bands at a point near k = (0, 0.2, 0.28) in the majority spin to the bottom of the conduction bands at a point near k = (0, 0, 0.17) in the other. At their nearest, the two edges' k-points lie 0.26 Å⁻¹ apart. The least direct gap within one spin is 3.91 eV, at a point near k = (0, 0, 0.14). r²SCAN+U's own gap is 3.16 eV, and its least direct gap within one spin is 3.55 eV. Here k is in the reciprocal axes of the conventional cell.", "Moments in r²SCANh: Ni 1.70 (1.70 before) μB, with a net moment of 2.00 μB per formula unit."]}, "run_times": {"this_calculation": ["r²SCANh single point with band energies (36 atoms, 18 k-points, bands at 9 k-points, spin-polarised): 4.2 min on 16 vCPUs (Intel Xeon)."]}}